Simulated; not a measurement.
{"material": "amorphous In₃₈Sn₃₅Zn₂₇ oxide", "nominal_atomic_percent": {"In": 14.96, "O": 60.63, "Sn": 13.78, "Zn": 10.63}, "how_its_cells_were_made": "The learned potential PET-MAD-S 1.6 cooled 6 melts of about 102 atoms (starting temperature 3000 to 4100 K) at 65 to 800 K/ps, with its pressure corrected to DFT's, to 45% of their starting temperature, and then to 300 K in a few ps. VASP, in r²SCAN+rVV10 without spin, then relaxed each glass's atoms and volume at 0 K. Springs kept the hot anions from pairing. So fast a quench leaves more disorder than a real glass has, and the composition may really crystallise or unmix.", "cell": "Number 4 of 6. One cell's values scatter about the glass's.", "atoms_in_the_cell": {"In": 14, "O": 60, "Sn": 14, "Zn": 11}, "structure": {"method": "A learned potential's quench, last relaxed in r²SCAN+rVV10 by our DFT code.", "cubic_cell_side_angstrom": 10.73, "positions_angstrom": {"In": [[10.24, 2.26, 6.71], [5.59, 8.72, 9.01], [10.5, 2.87, 3.44], [5.34, 10.34, 2.81], [7.23, 2.34, 5.34], [2.55, 7.79, 9.63], [5.1, 10.59, 6.27], [1.82, 4.75, 6.94], [0.16, 9.69, 4.93], [7.8, 10.13, 10.7], [2.42, 1.83, 4.88], [2.3, 2.7, 10.0], [8.83, 6.95, 10.61], [5.94, 7.6, 4.76]], "O": [[1.59, 8.61, 6.25], [5.7, 6.04, 0.95], [0.84, 8.98, 8.82], [5.92, 3.89, 9.53], [3.09, 6.56, 0.49], [7.53, 8.22, 9.53], [6.64, 9.57, 7.27], [9.33, 8.88, 0.75], [9.57, 8.67, 6.52], [3.65, 0.87, 3.18], [4.53, 8.36, 3.21], [0.15, 6.63, 0.38], [5.57, 2.9, 4.2], [6.41, 3.58, 1.76], [0.75, 3.22, 5.27], [3.32, 3.27, 6.33], [0.49, 3.07, 0.24], [3.9, 1.69, 9.0], [5.62, 4.48, 6.61], [0.1, 0.37, 0.91], [0.62, 0.5, 6.28], [8.55, 3.74, 6.47], [7.79, 7.17, 1.84], [6.78, 6.81, 6.57], [0.21, 5.98, 5.98], [5.45, 1.18, 1.26], [1.88, 6.64, 3.55], [3.46, 6.04, 5.75], [2.76, 0.95, 0.56], [9.36, 10.41, 3.7], [8.77, 2.98, 9.25], [6.31, 0.23, 4.61], [1.08, 1.2, 8.94], [8.57, 0.98, 6.34], [1.7, 6.47, 8.22], [4.59, 6.87, 8.98], [3.17, 3.59, 3.55], [1.93, 9.55, 3.75], [3.68, 3.59, 0.72], [1.03, 1.29, 3.36], [7.68, 8.47, 4.42], [9.1, 0.14, 9.21], [9.36, 6.5, 8.45], [3.19, 0.49, 6.36], [4.93, 9.19, 0.38], [8.46, 4.88, 0.66], [0.13, 4.69, 2.63], [3.36, 4.32, 8.83], [3.49, 9.66, 8.84], [7.29, 10.08, 2.02], [4.42, 8.55, 5.86], [5.74, 5.7, 3.88], [1.87, 8.96, 0.92], [6.24, 0.15, 9.52], [8.51, 2.51, 3.65], [10.35, 7.93, 3.52], [6.02, 1.71, 7.06], [8.53, 5.5, 4.01], [8.38, 1.62, 0.71], [0.39, 3.68, 8.01]], "Sn": [[8.69, 8.71, 2.72], [2.86, 7.97, 4.7], [4.42, 4.43, 4.89], [4.54, 2.65, 2.33], [1.86, 10.48, 7.72], [7.42, 3.26, 0.01], [10.57, 6.04, 4.04], [1.82, 10.73, 2.05], [4.42, 0.33, 10.41], [10.12, 1.59, 10.16], [7.16, 5.38, 2.39], [0.19, 7.49, 7.41], [4.43, 5.17, 10.41], [4.8, 3.09, 7.88]], "Zn": [[7.73, 5.32, 5.83], [8.01, 8.0, 7.54], [9.38, 4.57, 8.18], [8.04, 10.1, 5.38], [1.5, 7.18, 1.72], [10.67, 4.79, 0.68], [4.6, 7.57, 1.44], [8.29, 0.98, 2.58], [0.21, 9.43, 10.62], [4.93, 6.28, 7.19], [7.56, 0.6, 8.01]]}}, "density": {"method": "The volume that VASP's r²SCAN+rVV10 gave after the learned potential's quench.", "known_error": "It was 4% from the measured density (root mean square) in 45 oxide glasses and dense films.", "g_per_cm3": 6.65}, "thermal_conductivity": {"method": "Calculated by the harmonic theory of Allen and Feldman, in r²SCAN+rVV10 without spin, by our plane-wave PAW DFT code. That relaxed the cell's atoms again at its volume, to 0.003 eV/Å, and found its force constants by perturbation theory, at 500 eV and Γ. They were interpolated to 4×4×4 wavevectors, with the long-ranged forces of the Born charges. A mode's diffusivity sums its couplings to the others by the heat flux, and we gave that sum's delta function a Gaussian's standard deviation of 1 meV, which is four spacings of the lower half of the modes. The modes have Bose–Einstein statistics, and the structure is frozen at every temperature. Anharmonicity, the long free paths of sound waves, any electrons' heat and a film's interfaces are left out.", "known_error": "It usually reads low, and it failed its check on films. For about 55 bulk oxide glasses at room temperature, it gave a median 0.8 of the measured value, and 0.65 to 1.1 for eight in ten. About a quarter of those were measured as diffusivities, which we multiplied by our own heat capacities. For 19 oxide and nitride films the median was 0.8 too, but that range was 0.5 to 1.6, and it predicted the changes between one laboratory's films no better than assuming none. In–Zn and In–Ga–Zn oxides read 0.45 to 0.75, and no oxide of Hf or Zr could be checked. Other temperatures are nearly unchecked, and the cold values can be much lower still, as Si₃N₄'s was at 100 K.", "at_300_k_w_per_m_k": 0.804, "along_x_y_and_z_at_300_k_w_per_m_k": [0.776, 0.831, 0.803], "by_temperature_w_per_m_k": {"100 K": 0.44, "150 K": 0.585, "200 K": 0.686, "250 K": 0.756, "300 K": 0.804, "400 K": 0.861, "500 K": 0.892, "600 K": 0.911}}, "dielectric_response": {"method": "Perturbation theory in r²SCAN+rVV10 by our DFT code, on a shifted 2×2×2 mesh, with the ions' part from the harmonic modes at Γ. One soft mode can dominate that part in a cell.", "known_error": "These weren't themselves checked against measurements. In 356 oxide cells both constants were a median 2% above those of a method in VASP, whose static constant erred by about 25% against measured oxides. That one was 1.6 to 1.8 times too high for five of nine films with much La or Zr, and only 0.4 to 0.6 of the four highest measured constants, those of Nb₂O₅, SrTa₂O₆, LaLuO₃ and a bismuth borate.", "electronic_dielectric_constant": 4.46, "static_dielectric_constant": 15.3, "mean_born_charges_e": {"In": 3.32, "O": -2.12, "Sn": 4.07, "Zn": 2.18}}, "notes_on_the_results": {"remarks": ["3 of the 6 melts showed Bragg peaks at first, and ended amorphous only when cooled again, faster."]}, "run_times": ["r²SCAN+rVV10 relaxation, perturbation theory with a field and Allen–Feldman sums in our DFT code (99 atoms): 658 s on 16 vCPUs (AMD EPYC)."]}